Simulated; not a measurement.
{"material": "I4/mcm Ta₂Si(112) on P-6m2 WN(0001)", "family": "joints between two conductors", "design": {"substrate": "WN", "film": "Ta2Si", "fit": 1}, "method": "One abrupt interface between two stoichiometric slabs in vacuum, at 0 K, with the film strained to the substrate. Indices are on the axes of each space group's standard setting. Each crystal was relaxed beforehand in r²SCAN+rVV10 in VASP. The learned potential PET-MAD ranked its faces and endings, and with D3 chose the arrangement, and but for magnetic metals and some other magnets set the film's thinning and inner displacements and each slab's far face, which DFT holds as they are. r²SCAN+rVV10 in our DFT code (PAW, 480 eV, dipole correction) relaxed up to 6 Å on each side of the interface, and the same atoms of each slab alone, for up to three pairs of endings. The values are those of the pair with the highest work of separation less the cost of its two cuts, which is the potential's less what the bare slabs gain in DFT.", "check_against_measurements": {"summary": "The works were compared with published values for 30 pairs. The 6 pairs of solid elements, whose values rest on estimated surface energies, were 0.27 J/m² off (root mean square), but the 24 of a metal on a carbide, nitride or boride, mostly measured as liquid drops and then raised by 28% (the median by which the solid metals' calculated surface energies exceed their liquids' measured surface tensions), were 1.3 J/m² too high on average, and their differences hardly beat predicting none (1.15 against 1.26 J/m²). The work functions of 41 faces, nearly all of elements, were 0.31 eV off, and 0.11 eV too low on average. Works between other compounds, and the distance, are unchecked. About a fifth of the library was added after this comparison: most of its magnets, ordered alloys and semimetals, every crystal of over 24 atoms, and those with Pr, Nd or a noble gas.", "properties": {"work of separation": {"bar": "missed, with an error in a change of 1.18 J/m², against a bar of 0.45 and 1.44 for predicting no change", "least_change_taken_as_resolved": "1.45 J/m²"}, "contact potential": {"bar": "missed, with an error in a change of 0.41 eV, against a bar of 0.30 and 0.82 for predicting no change", "least_change_taken_as_resolved": "0.45 eV"}}}, "warnings": ["Nothing tests how far the two crystals would react in time, or whether this interface could be grown. Other faces, endings or oxygen contents can give very different values."], "caution": "Some of these results are doubtful; see the notes after them.", "substrate": {"formula": "WN", "space_group": "P-6m2", "lattice_lengths_A": [2.845, 2.845, 2.888], "face": "(0001)", "cells_in_the_ending": 1, "outer_planes_before_relaxing": "W, N at 1.4 Å, W at 2.9 Å", "on_the_relaxed_bare_face": "each element's outermost atom lies at a depth of 0.0 Å for W and 1.4 Å for N", "bare_work_function_eV": 5.26}, "film": {"formula": "Ta2Si", "space_group": "I4/mcm", "lattice_lengths_A": [6.152, 6.152, 5.042], "face": "(112)", "cells_in_the_ending": 1, "outer_planes_before_relaxing": "Ta, Ta₂Si₂ at 0.7 Å, Ta at 1.4 Å, Ta at 2.2 Å", "on_the_relaxed_bare_face": "each element's outermost atom lies at a depth of 0.0 Å for Ta and 0.1 Å for Si", "note": "The lattice lengths are the unstrained crystal's, and the bare levels the strained film's.", "bare_work_function_eV": 4.08}, "fit": "1 cell of Ta₂Si(112) on 6 of WN(0001), with [11-1] along [1-100], in 42.1 Å² and 84 atoms; the film is strained by −1.9% and −2.0% in the plane and +1.4% along its normal", "values": {"work_of_separation_J_per_m2": 6.31, "shortest_distance_across_A": 2.54, "contact_potential_eV": -1.18}, "standard_errors": {}, "definitions": {"work_of_separation_J_per_m2": "The energy to part the interface into two relaxed slabs, with the film still strained.", "shortest_distance_across_A": "The shortest distance between an atom of the substrate and one of the film.", "contact_potential_eV": "The film's work function less the substrate's, on the bare faces that join."}, "search": ["the learned potential PET-MAD, with D3's dispersion, relaxed 96 placings of 6 pairs of endings, and has a work of separation of 6.09 J/m² for this one", "WN ends, before relaxing and in one cell of its face, in W, N at 1.4 Å, W at 2.9 Å", "Ta₂Si ends, before relaxing and in one cell of its face, in Ta, Ta₂Si₂ at 0.7 Å, Ta at 1.4 Å, Ta at 2.2 Å"], "other_endings": ["in the same DFT with Ta₂Si ending in Ta, Ta at 0.8 Å, Ta₂Si₂ at 1.5 Å, Ta at 2.2 Å, which ranks 0.52 J/m² behind: contact potential −1.54 eV and work of separation 5.94 J/m², with a bare work function of 3.72 eV for Ta₂Si and Ta–W nearest across (its joined cell's furthest atom, of W, moved 1.20 Å; less sure, for a rearranged joined cell and the start of a reaction or of mixing)", "in the same DFT with Ta₂Si ending in Ta₂Si₂, Ta at 0.7 Å, Ta at 1.5 Å, Ta₂Si₂ at 2.2 Å, which ranks 0.88 J/m² behind: contact potential −1.08 eV and work of separation 5.58 J/m², with a bare work function of 4.18 eV for Ta₂Si and Si–W nearest across (its joined cell's furthest atom, of Si, moved 0.20 Å)"], "bonding": "shortest distance across 2.54 Å (Si–W, the film's atom first); contacts within 1.17 times their covalent radii and 0.7 Å of both atoms' shortest: Si–W 19.0 per nm² at 2.54–2.75 Å, Ta–W 28.5 per nm² at 2.62–3.11 Å", "structure": {"cell_A": [[0.0, 4.927, 0.0], [-8.535, 0.0, 0.0], [0.0, 0.0, 38.4]], "symbols": "N W N W N W N W N W N W N W N W N W N W N W N W N W N W N W N W N W N W N W N W N W N W N W N W Ta Ta Ta Si Si Ta Ta Ta Ta Si Si Ta Ta Ta Ta Si Si Ta Ta Ta Ta Si Si Ta Ta Ta Ta Si Si Ta Ta Ta Ta Si Si Ta", "substrate_atoms": 48, "positions_from_the_learned_potential_A": [[-5.68, 1.65, 7.37], [-5.68, 0.0, 8.5], [-5.69, 1.64, 10.04], [-5.69, 0.0, 11.41], [-5.69, 1.64, 12.84], [-5.69, 0.01, 14.33], [-5.69, 1.69, 15.6], [-5.69, 4.9, 18.05], [-7.11, 4.11, 7.37], [-7.11, 2.47, 8.5], [-7.11, 4.11, 10.04], [-7.11, 2.47, 11.41], [-7.11, 4.11, 12.83], [-7.13, 2.46, 14.26], [-7.14, 4.1, 15.57], [-7.11, 2.46, 17.11], [-2.84, 1.65, 7.37], [-2.84, 0.0, 8.5], [-2.84, 1.64, 10.04], [-2.84, 0.0, 11.41], [-2.84, 1.64, 12.84], [-2.84, 4.92, 14.25], [-2.82, 1.62, 15.7], [-2.88, 4.88, 17.09], [-4.26, 4.11, 7.37], [-4.26, 2.47, 8.5], [-4.26, 4.11, 10.04], [-4.27, 2.47, 11.41], [-4.27, 4.11, 12.83], [-4.26, 2.46, 14.26], [-4.24, 4.1, 15.58], [-4.27, 2.46, 17.12], [-8.53, 1.65, 7.37], [-8.53, 0.0, 8.5], [-8.53, 1.64, 10.04], [-8.53, 0.0, 11.41], [-0.0, 1.64, 12.84], [-0.01, 4.92, 14.25], [-0.03, 1.62, 15.7], [-8.5, 4.88, 17.08], [-1.42, 4.11, 7.37], [-1.42, 2.47, 8.5], [-1.42, 4.11, 10.04], [-1.42, 2.47, 11.41], [-1.42, 4.1, 12.82], [-1.42, 2.44, 14.31], [-1.43, 4.09, 15.63], [-1.42, 2.44, 17.3], [-1.44, 1.14, 31.03], [-7.09, 2.24, 30.46], [-4.31, 2.24, 30.46], [-7.8, 4.73, 30.86], [-3.61, 4.74, 30.87], [-1.44, 3.56, 29.85], [-5.71, 4.85, 29.27], [-2.83, 1.13, 28.44], [-0.05, 1.13, 28.44], [-3.59, 3.62, 28.4], [-7.82, 3.62, 28.41], [-5.71, 2.28, 27.71], [-1.43, 3.67, 26.93], [-7.06, 4.84, 26.23], [-4.36, 4.86, 26.23], [-7.85, 2.38, 26.24], [-3.56, 2.39, 26.25], [-1.46, 1.11, 25.52], [-5.68, 2.47, 24.78], [-2.79, 3.64, 24.06], [-0.09, 3.64, 24.06], [-3.56, 1.18, 24.04], [-7.85, 1.19, 24.05], [-5.7, 4.83, 23.4], [-1.44, 1.33, 22.51], [-7.11, 2.46, 21.87], [-4.31, 2.46, 21.87], [-7.91, 4.9, 21.86], [-3.49, 4.9, 21.86], [-1.44, 3.59, 20.94], [-5.7, 4.88, 20.62], [-2.92, 1.25, 19.57], [-8.5, 1.25, 19.56], [-3.54, 3.73, 19.31], [-7.86, 3.73, 19.3], [-5.7, 2.37, 19.43]], "relaxed_positions_A": [[-5.68, 1.65, 7.37], [-5.68, 0.0, 8.5], [-5.69, 1.64, 10.04], [-5.69, 0.0, 11.41], [-5.69, 1.64, 12.84], [-5.69, 0.01, 14.33], [-5.69, 1.69, 15.61], [-5.69, 4.89, 18.04], [-7.11, 4.11, 7.37], [-7.11, 2.47, 8.5], [-7.11, 4.11, 10.04], [-7.11, 2.47, 11.41], [-7.11, 4.11, 12.84], [-7.11, 2.48, 14.26], [-7.13, 4.11, 15.59], [-7.14, 2.48, 17.11], [-2.84, 1.65, 7.37], [-2.84, 0.0, 8.5], [-2.84, 1.64, 10.04], [-2.84, 0.0, 11.41], [-2.85, 1.65, 12.84], [-2.84, 4.93, 14.24], [-2.85, 1.64, 15.57], [-2.91, 4.98, 17.08], [-4.26, 4.11, 7.37], [-4.26, 2.47, 8.5], [-4.26, 4.11, 10.04], [-4.27, 2.47, 11.41], [-4.27, 4.11, 12.84], [-4.27, 2.48, 14.26], [-4.25, 4.11, 15.59], [-4.23, 2.48, 17.11], [-8.53, 1.65, 7.37], [-8.53, 0.0, 8.5], [-8.53, 1.64, 10.04], [-8.53, 0.0, 11.41], [0.0, 1.65, 12.84], [-0.0, 4.93, 14.25], [0.01, 1.64, 15.57], [-8.47, 4.99, 17.08], [-1.42, 4.11, 7.37], [-1.42, 2.47, 8.5], [-1.42, 4.11, 10.04], [-1.42, 2.47, 11.41], [-1.42, 4.1, 12.84], [-1.42, 2.47, 14.33], [-1.42, 4.13, 15.58], [-1.42, 3.06, 18.25], [-1.43, 1.12, 31.13], [-7.07, 2.22, 30.57], [-4.3, 2.23, 30.57], [-7.79, 4.72, 30.97], [-3.6, 4.72, 30.98], [-1.42, 3.54, 29.96], [-5.69, 4.83, 29.38], [-2.81, 1.12, 28.55], [-0.03, 1.11, 28.55], [-3.58, 3.61, 28.51], [-7.8, 3.6, 28.51], [-5.69, 2.26, 27.82], [-1.42, 3.65, 27.04], [-7.05, 4.83, 26.34], [-4.34, 4.84, 26.34], [-7.83, 2.36, 26.35], [-3.55, 2.38, 26.35], [-1.44, 1.1, 25.63], [-5.67, 2.46, 24.89], [-2.8, 3.6, 24.15], [-0.04, 3.6, 24.15], [-3.56, 1.14, 24.13], [-7.82, 1.15, 24.14], [-5.69, 4.8, 23.44], [-1.42, 1.22, 22.63], [-7.13, 2.39, 21.92], [-4.25, 2.39, 21.92], [-7.91, 4.83, 21.92], [-3.47, 4.84, 21.92], [-1.42, 3.53, 21.03], [-5.69, 4.8, 20.66], [-2.91, 1.18, 19.61], [-8.47, 1.18, 19.61], [-3.61, 3.68, 19.37], [-7.76, 3.69, 19.37], [-5.69, 2.29, 19.42]], "largest_force_eV_per_A": 0.008}, "notes_on_the_results": {"warnings": ["The joined cell has rearranged, moving an atom of W in WN by 1.2 Å, and another search could end elsewhere.", "The crystals have begun to react or mix, and the values include that. These atoms have lost at least half of their shortest bonds to their own crystal, and are bonded to the other: 1 W of WN (from N to Ta) and 1 W of WN (from N to Si)."]}, "run_times": ["structure search with the learned potential PET-MAD and D3 (84 atoms): 262 s on 16 vCPUs (AMD EPYC).", "r²SCAN+rVV10 relaxation of a slab in our DFT code, 7 runs (36 to 84 atoms): 19 to 212 s each on 16 vCPUs (AMD EPYC).", "r²SCAN+rVV10 single point of a slab in our DFT code, 7 runs (36 to 84 atoms): 24 to 241 s each on 16 vCPUs (AMD EPYC)."]}